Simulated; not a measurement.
{"formula": "Ta2Ni9Cu", "space_group": "P4/mmm", "property": "magnetic moments under pressure", "method": {"name": "r²SCAN, from cells of slightly less and more volume with the shape and atoms relaxed, at 0 K", "program": "dft", "known_error": "In our tests of r²SCAN on three strongly magnetic metals, the net moment's fall with pressure was within 12% of the measured one in two of them, but three times too small in YFe₂, and in 29 crystals whose d ln m/d ln V was 1 or more, another meta-GGA found no magnetic order in half, and typically differed by a factor of two in the rest."}, "notes": ["The values leave out spin–orbit coupling."], "caution": "The crystal's structure or ground state is in some doubt; see the notes after the results.", "values": {"log_moment_slope_with_log_volume": 1.91, "hydrostatic_bulk_modulus_GPa": 228}, "structure": {"cell": {"a": 3.605, "c": 10.676}, "sites": [["Ta", "2g", 0, 0, 0.3228], ["Ni", "1c", 0.5, 0.5, 0], ["Ni", "2e", 0, 0.5, 0.5], ["Ni", "2h", 0.5, 0.5, 0.3325], ["Ni", "4i", 0, 0.5, 0.1617], ["Cu", "1a", 0, 0, 0]], "relaxed_in": "r²SCAN", "starting_structure": "a calculated one from the Alexandria database"}, "ground_state": {"method": "r²SCAN", "program": "dft", "energy_above_hull_meV_per_atom": 14, "magnetic_order": "ferromagnetic", "kind_of_order_is_decided_in_this_method": false}, "notes_on_the_results": {"notes": ["With 2% less and more volume (steps of 0.02 in ln V), and the shape and atoms relaxed, in the same magnetic order, the pressure changes by +4.77 and −4.33 GPa, which is a bulk modulus of 228 GPa. Each 1% of volume changes a by 0.32% and c by 0.36%.", "The integral of the spin density's size, which is 0.05 μB per atom, changes by −3.92% when squeezed and by +3.73% when stretched, so d ln m/d ln V is 1.91. The net moment changes by −0.010 and +0.009 μB per formula unit.", "The remaining notes are on the crystal's structure and ground state.", "The magnetic order is undecided, since the lowest states are too close to rank with confidence. DFT often gives a metal weak moments that the real one lacks, so this one's may not be real."]}, "run_times": {"this_property": ["r²SCAN relaxation in a fixed cell, 7 runs (12 atoms, 600 k-points, spin-polarised): from 19 s (3 steps) to 94 s (4 steps) on 16 vCPUs, summing to 4.7 min."]}}